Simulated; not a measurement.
{"formula": "SnS2", "space_group": "R-3m", "property": "effective masses", "method": {"name": "r²SCAN+rVV10 without spin–orbit coupling or phonons, as the bare bands' conductivity masses, averaged over each edge's carriers at 300 K", "program": "The DFT code and BoltzTraP2 26.3.1", "known_error": "In our tests against HSE06 with spin–orbit coupling, r²SCAN's mean masses were 8% off for the electrons of 12 semiconductors and 13% off for the holes of nine, which were mostly too light."}, "notes": ["A carrier's mass is the harmonic mean over directions.", "The distance to the next band is the least at one k-point, among the states within 0.1 eV of the edge.", "Coordinates of k are in the reciprocal axes of the conventional cell.", "The remaining notes are on the crystal's structure and ground state.", "A crystal with this formula and space group has been made, but this one began from another, predicted structure, and needn't have the same arrangement of atoms.", "The gap in r²SCAN+rVV10 is typically 20 to 30% too narrow, by our tests."], "structure": {"cell": {"a": 3.661, "c": 18.062}, "sites": [["Sn", "3a", 0, 0, 0], ["S", "6c", 0, 0, 0.2524]], "relaxed_in": "r²SCAN+rVV10", "starting_structure": "a calculated one from the Open Quantum Materials Database"}, "values": {"electron_mass_mₑ": 0.41, "electron_masses_by_direction_mₑ": {"in the ab plane": 0.35, "along c": 0.62}, "electron_density_of_states_mass_mₑ": 0.93, "effective_density_of_conduction_states_at_300_K_per_cm3": 2.3e+19, "conduction_bottom_at": "zone-boundary point k = (0, 0.5, 1)", "distance_to_the_next_conduction_band_eV": 3.38, "hole_mass_mₑ": 0.96, "hole_masses_by_direction_mₑ": {"in the ab plane": 1.5, "along c": 0.56}, "hole_density_of_states_mass_mₑ": 4.4, "effective_density_of_valence_states_at_300_K_per_cm3": 2.4e+20, "valence_top_at": "near k = (0.16, 0.16, 0)", "distance_to_the_next_valence_band_eV": 0.19}, "ground_state": {"method": "r²SCAN+rVV10", "program": "dft", "energy_above_hull_meV_per_atom": 0, "magnetic_order": "none"}, "run_times": {"this_property": ["r²SCAN+rVV10 single point with band energies, 6 runs (3 atoms, 196 k-points): from 5 s (bands at 1 k-point) to 10 s (bands at 320 k-points) on 4 vCPUs (AMD EPYC), summing to 48 s.", "BoltzTraP2, band interpolation and Boltzmann transport (3 atoms, 4 bands, 615 irreducible k-points): 7 s on 4 vCPUs (AMD EPYC).", "Together these used 3.7 vCPU-minutes."]}}